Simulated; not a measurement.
{"formula": "CaBr2·H2O", "space_group": "Pnma", "property": "relaxed structure and formation energy", "method": {"name": "r²SCAN+rVV10", "program": "dft", "known_error": "On layered crystals in our tests, it missed measured formation enthalpies by 0.08 eV per atom and volumes by 1.9% on average. Its competing phases and elements may have used any of our builds. Put on one zero, their energies agreed within 0.13 meV per atom in nine of ten, but about one magnetic run in fifty ended in another state."}, "notes": ["A learned potential took the relaxation's first steps, and DFT finished it. No distortion of lower symmetry was looked for, except any that an order of spins or orbitals brings, so the crystal may be unstable against one.", "The hull is built from a list of measured and predicted phases of these elements, in the same method. Most of those were relaxed by a learned potential and then loosely by DFT, which in a few left the potential's cell as it was.", "The formation energy leaves out zero-point energy, which matters with so much hydrogen.", "A label such as H1 counts that element's sites, in the structure's order.", "The formation energy is relative to fcc Ca, O₂ molecules, H₂ molecules and solid Br₂.", "Our list of phases has no other structure of this formula, so none was compared.", "The gap in r²SCAN+rVV10 is typically 20 to 30% too narrow, by our tests."], "values": {"formation_energy_eV_per_atom": -1.716, "energy_above_hull_meV_per_atom": 0, "cohesive_energy_eV_per_atom": 3.83, "band_gap_eV": 5.0, "gap_is_direct": true, "least_direct_gap_eV": 5.0, "density_g_per_cm3": 3.55, "volume_Å3_per_atom": 16.99, "magnetic_order": "none", "dimensions_of_bonding": 3, "is_polar": false, "nearest_neighbours_Å": {"O–H": 0.97, "Ca–O": 2.49, "H–Br": 2.6}, "neighbours": {"Ca": "2 O at 2.49 Å (105° apart) and 7 Br at 2.98 to 3.47 Å", "O": "2 H at 0.97 and 0.98 Å (104° apart) and 2 Ca at 2.49 Å (Ca–O–Ca 105°)", "H1": "1 O at 0.98 Å, facing 2 Br at 2.67 Å (O–H···Br 125°)", "H2": "1 O at 0.97 Å, facing 2 Br at 2.60 Å (O–H···Br 126°)", "Br1": "2 H at 2.60 Å (bonded to other atoms) and 3 Ca (2 at 2.98 and 1 at 3.41 Å, the nearest two 83° apart)", "Br2": "2 H at 2.67 Å (bonded to other atoms) and 4 Ca (2 at 2.98, 1 at 3.27 and 1 at 3.47 Å)"}, "shortest_distances_of_other_pairs_Å": {"Ca–Ca": 3.96}, "lowest_mixture_of_other_formulas": [{"formula": "CaBr2·4H2O", "space_group": "P-1", "share_of_atoms": 0.625, "formation_energy_eV_per_atom": -1.352, "structure_is_by_analogy": true}, {"formula": "CaBr2", "space_group": "R-3m", "share_of_atoms": 0.375, "formation_energy_eV_per_atom": -2.298, "structure_is_from": "Alexandria"}], "energy_above_that_mixture_meV_per_atom": -9}, "structure": {"cell": {"a": 11.358, "b": 3.963, "c": 9.062}, "sites": [["Ca", "4c", 0.184, 0.25, 0.1161], ["O", "4c", 0.1829, 0.25, 0.6148], ["H", "4c", 0.127, 0.25, 0.6965], ["H", "4c", 0.1338, 0.25, 0.5266], ["Br", "4c", 0.3912, 0.25, 0.8432], ["Br", "4c", 0.3962, 0.25, 0.3916]], "relaxed_in": "r²SCAN+rVV10", "before_relaxation": {"source": "a guess, made by putting other elements into another crystal's structure, and relaxing or resizing it with learned potentials", "space_group": "Pnma", "cell": {"a": 11.671, "b": 3.942, "c": 9.282}, "sites": [["Ca", "4c", 0.1787, 0.25, 0.1125], ["O", "4c", 0.183, 0.25, 0.6111], ["H", "4c", 0.1279, 0.25, 0.69], ["H", "4c", 0.1367, 0.25, 0.5239], ["Br", "4c", 0.3897, 0.25, 0.8327], ["Br", "4c", 0.3952, 0.25, 0.3942]]}}, "notes_on_the_results": {"notes": ["Through its 2 O and 7 Br, Ca shares faces with 2 Ca, edges with 6 Ca, and corners with 2 Ca.", "The CaBr₂ in the mixture lies 7 meV per atom below a measured form, which is in space group Pnnm (COD 4031227).", "The relaxed crystal is itself among the listed phases, one built by analogy with a form of SrOH₂Br₂.", "No moments survive from a start with parallel spins.", "The band gap is direct, at Γ."]}, "run_times": {"relaxation_and_ground_state": ["The learned potential PET-MAD, first guess at the structure, which DFT may not use (24 atoms): 12 s on 4 vCPUs (Intel Xeon).", "r²SCAN+rVV10 single point (24 atoms, 24 k-points, spin-polarised): 27 s on 4 vCPUs (Intel Xeon).", "r²SCAN+rVV10 relaxation, 2 runs (24 atoms): 10 s (96 k-points, 2 steps) and 22 s (24 k-points, 8 steps) on 16 vCPUs (Intel Xeon).", "r²SCAN+rVV10 single point with band energies (24 atoms, 24 k-points, bands at 66 k-points): 17 s on 16 vCPUs (Intel Xeon).", "r²SCAN+rVV10 single point with band energies (24 atoms, 24 k-points, bands at 4 k-points): 14 s on 4 vCPUs (Intel Xeon).", "Together these used 17 vCPU-minutes."]}}